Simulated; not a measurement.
{"material": "amorphous Al₂₉Ti₂₇Zr₂₅Hf₁₉ oxide", "nominal_atomic_percent": {"Al": 10.16, "Hf": 6.65, "O": 64.97, "Ti": 9.46, "Zr": 8.76}, "how_its_cells_were_made": "The learned potential PET-MAD-S 1.6 cooled 6 melts of about 99 atoms (starting temperature 3600 to 4300 K) at 79 to 95 K/ps, with its pressure corrected to DFT's, to 45% of their starting temperature, and then to 300 K in a few ps. VASP, in r²SCAN+rVV10 without spin, then relaxed each glass's atoms and volume at 0 K. Springs kept the hot anions from pairing. So fast a quench leaves more disorder than a real glass has, and the composition may really crystallise or unmix.", "cell": "Number 2 of 6. One cell's values scatter about the glass's.", "atoms_in_the_cell": {"Al": 10, "Hf": 6, "O": 65, "Ti": 10, "Zr": 9}, "structure": {"method": "A learned potential's quench, last relaxed in r²SCAN+rVV10 by our DFT code.", "cubic_cell_side_angstrom": 10.515, "positions_angstrom": {"Al": [[1.34, 1.16, 1.31], [0.55, 0.81, 3.96], [7.16, 3.19, 4.38], [8.93, 5.41, 4.91], [5.72, 5.82, 4.12], [2.08, 6.01, 4.93], [5.55, 3.87, 1.85], [3.25, 9.41, 0.99], [5.05, 8.07, 9.71], [4.35, 0.8, 2.86]], "Hf": [[1.57, 8.46, 3.37], [8.5, 7.27, 2.78], [5.46, 4.93, 9.52], [9.1, 1.82, 6.14], [3.15, 5.9, 1.45], [7.87, 10.3, 4.04]], "O": [[7.46, 6.03, 4.19], [8.85, 3.64, 4.72], [6.36, 9.51, 5.21], [0.88, 10.22, 2.32], [7.08, 3.44, 2.68], [4.87, 6.53, 0.03], [2.4, 0.81, 7.7], [8.66, 8.29, 7.61], [9.56, 6.31, 6.26], [7.9, 1.28, 1.05], [5.24, 0.46, 7.32], [4.43, 3.02, 8.74], [9.86, 5.55, 8.97], [8.39, 9.47, 2.17], [2.3, 9.71, 9.93], [8.86, 8.47, 4.47], [0.99, 4.67, 5.27], [10.5, 1.35, 7.8], [7.66, 1.0, 8.0], [3.19, 2.62, 6.26], [4.92, 5.31, 2.65], [4.68, 2.36, 2.07], [0.19, 0.44, 0.09], [1.92, 5.71, 10.17], [5.93, 7.79, 7.07], [1.81, 2.46, 0.06], [0.72, 9.1, 7.9], [1.46, 6.57, 7.58], [9.07, 3.26, 9.85], [10.46, 7.96, 2.29], [9.82, 5.72, 3.41], [4.13, 4.2, 0.53], [5.63, 1.09, 10.11], [3.59, 9.04, 6.1], [1.6, 4.57, 1.86], [8.81, 10.29, 6.08], [5.99, 0.02, 2.77], [4.91, 9.23, 0.51], [3.55, 9.25, 2.91], [8.15, 6.86, 0.89], [4.9, 7.21, 4.8], [2.53, 7.79, 0.97], [3.48, 5.55, 5.82], [2.52, 6.54, 3.3], [6.62, 3.54, 7.91], [4.67, 5.62, 7.86], [0.56, 2.03, 5.42], [10.48, 8.0, 10.22], [5.83, 4.21, 5.05], [1.21, 2.07, 2.86], [0.93, 9.85, 4.84], [3.94, 0.79, 4.56], [6.6, 3.79, 0.32], [1.16, 7.48, 5.12], [9.34, 1.11, 3.92], [9.84, 3.61, 1.59], [8.58, 9.48, 10.29], [1.24, 3.8, 8.16], [7.28, 5.81, 9.0], [9.27, 3.73, 7.13], [6.62, 8.74, 9.29], [3.14, 0.66, 1.38], [6.4, 7.95, 2.84], [3.72, 7.96, 8.56], [7.2, 1.66, 5.19]], "Ti": [[0.3, 5.29, 7.28], [5.24, 8.76, 3.86], [1.49, 2.35, 7.02], [3.7, 0.28, 6.27], [0.97, 0.09, 8.81], [6.08, 1.71, 8.42], [8.32, 4.27, 8.56], [10.01, 9.36, 1.01], [4.32, 7.32, 6.8], [8.16, 2.98, 1.07]], "Zr": [[10.13, 8.5, 6.09], [0.38, 3.92, 3.35], [3.88, 2.24, 0.09], [0.62, 4.18, 10.42], [8.52, 7.46, 9.54], [4.52, 4.02, 6.64], [6.85, 10.07, 0.7], [7.11, 9.53, 7.2], [1.78, 7.67, 9.34]]}}, "density": {"method": "The volume that VASP's r²SCAN+rVV10 gave after the learned potential's quench.", "known_error": "It was 4% from the measured density (root mean square) in 45 oxide glasses and dense films.", "g_per_cm3": 5.26}, "thermal_conductivity": {"method": "Calculated by the harmonic theory of Allen and Feldman, in r²SCAN+rVV10 without spin, by our plane-wave PAW DFT code. That relaxed the cell's atoms again at its volume, to 0.003 eV/Å, and found its force constants by perturbation theory, at 500 eV and Γ. They were interpolated to 4×4×4 wavevectors, with the long-ranged forces of the Born charges. A mode's diffusivity sums its couplings to the others by the heat flux, and we gave that sum's delta function a Gaussian's standard deviation of 1.2 meV, which is four spacings of the lower half of the modes. The modes have Bose–Einstein statistics, and the structure is frozen at every temperature. Anharmonicity, the long free paths of sound waves, any electrons' heat and a film's interfaces are left out.", "known_error": "It usually reads low, and it failed its check on films. For about 55 bulk oxide glasses at room temperature, it gave a median 0.8 of the measured value, and 0.65 to 1.1 for eight in ten. About a quarter of those were measured as diffusivities, which we multiplied by our own heat capacities. For 19 oxide and nitride films the median was 0.8 too, but that range was 0.5 to 1.6, and it predicted the changes between one laboratory's films no better than assuming none. In–Zn and In–Ga–Zn oxides read 0.45 to 0.75, and no oxide of Hf or Zr could be checked. Other temperatures are nearly unchecked, and the cold values can be much lower still, as Si₃N₄'s was at 100 K.", "at_300_k_w_per_m_k": 1.03, "along_x_y_and_z_at_300_k_w_per_m_k": [0.963, 1.05, 1.09], "by_temperature_w_per_m_k": {"100 K": 0.449, "150 K": 0.665, "200 K": 0.828, "250 K": 0.947, "300 K": 1.03, "400 K": 1.15, "500 K": 1.21, "600 K": 1.25}}, "dielectric_response": {"method": "Perturbation theory in r²SCAN+rVV10 by our DFT code, on a shifted 2×2×2 mesh, with the ions' part from the harmonic modes at Γ. One soft mode can dominate that part in a cell.", "known_error": "These weren't themselves checked against measurements. In 356 oxide cells both constants were a median 2% above those of a method in VASP, whose static constant erred by about 25% against measured oxides. That one was 1.6 to 1.8 times too high for five of nine films with much La or Zr, and only 0.4 to 0.6 of the four highest measured constants, those of Nb₂O₅, SrTa₂O₆, LaLuO₃ and a bismuth borate.", "electronic_dielectric_constant": 4.35, "static_dielectric_constant": 19.0, "mean_born_charges_e": {"Al": 3.03, "Hf": 4.91, "O": -2.35, "Ti": 4.6, "Zr": 5.24}}, "run_times": ["r²SCAN+rVV10 relaxation, perturbation theory with a field and Allen–Feldman sums in our DFT code (100 atoms): 522 s on 16 vCPUs (AMD EPYC)."]}